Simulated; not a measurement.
{"formula": "Ir3Cu", "space_group": "C2/m", "property": "orbital make-up of the electronic states", "method": {"name": "r²SCAN, with Löwdin's projections of the states", "program": "our DFT code", "known_error": "In our tests on 61 crystals, our DFT code and VASP agreed within 0.05 eV on a centre and 1 point on a share nine times in ten, but another choice of orbitals often changes a share by 10 to 60% of itself, and typically moves a centre by 0.1 eV, or by 0.3 for an early metal's d and 0.7 for a metal's p."}, "notes": ["Our DFT code projects the states on free atoms' orbitals, made orthogonal by Löwdin's method, and our own script averages over energy, so counts and shares are approximate.", "A shell's centre is the mean energy of the middle 80% of its filled states, over all its element's atoms, and its marks are the means around their 10% and 90% points. Its count includes its share of the bonds, so a formally empty shell has one too.", "Energies are from the Fermi level, and states are counted down to −12 eV. A shell may have gaps between its marks, so its centre is a mean and needn't be a level. Weight in a distant band can pull a mark far out, and the centre too.", "Densities of states are of both spins, and are converged to about 5%, except beside narrow peaks and in dips. Those at the Fermi level are averaged over about 0.1 eV, so beside a steep edge they take in its tail.", "The rest of the states lies in shells that aren't named, such as most elements' outer s, or in no orbital, as between the atoms. Most metals' empty p shells aren't projected on, so their neighbours' counts and shares take in part of that weight.", "These states are calculated without spin–orbit coupling, which would split Ir 5d."], "values": {"filled_shells": {"Ir 5d": {"electrons_per_atom": 7.9, "centre_eV": -3.66, "lower_mark_eV": -6.6, "upper_mark_eV": -0.7}, "Cu 3d": {"electrons_per_atom": 9.7, "centre_eV": -2.93, "lower_mark_eV": -4.7, "upper_mark_eV": -1.4}}, "states_at_the_fermi_level_per_eV_per_atom": 0.69, "mean_states_per_eV_per_atom_in_ranges_from_the_fermi_level": {"−1.5 to 0 eV": 1.04, "−0.3 to 0 eV": 0.9, "0 to 0.3 eV": 0.67, "0 to 1.5 eV": 0.77}, "shares_at_the_fermi_level_percent": {"Ir 5d": 81, "Cu 3d": 10, "the rest": 8}, "states_at_the_fermi_level_per_eV_per_atom_of_its_element": {"Ir 5d": 0.75, "Cu 3d": 0.29}}, "structure": {"cell": {"a": 8.834, "b": 2.711, "c": 4.636, "beta": 99.97}, "sites": [["Ir", "2a", 0, 0, 0], ["Ir", "4i", 0.2525, 0, 0.7478], ["Cu", "2d", 0, 0.5, 0.5]], "relaxed_in": "r²SCAN", "starting_structure": "a calculated one from the Alexandria database"}, "ground_state": {"method": "r²SCAN", "program": "our DFT code", "energy_above_hull_meV_per_atom": 55, "magnetic_order": "none"}, "notes_on_the_results": {"notes": ["Within 1.5 eV of the Fermi level the density of states, per eV and atom and averaged over about 0.1 eV, is highest (1.25) at the lower end of that range. Within 1.5 eV of the Fermi level it is lowest (0.45) at the upper end of that range."]}, "run_times": {"this_property": ["Our DFT code, r²SCAN single point with density of states (4 atoms, 1,568 k-points, 9,375-point k-mesh for the density of states): 55 s on 16 vCPUs (Intel Xeon)."]}}